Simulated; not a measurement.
{"material": "amorphous Ge₂₁S₇₉", "family": "infrared chalcogenide glasses", "design": {"base": "S", "second": "Ge", "second_percent": 21, "third": null, "third_percent": 0, "fourth": null, "fourth_percent": 0}, "nominal_atomic_percent": {"Ge": 21.0, "S": 79.0}, "method": "One cell of this glass, which learned potentials quenched from the melt and DFT then relaxed. One cell's values scatter about the glass's. The melts were cooled under a load, which was chosen to bring six trial glasses near their measured densities. So fast a quench leaves more disorder than a real glass has, and the composition may really crystallise or unmix. VASP then calculated the cells in r²SCAN+rVV10 at one k-point, without spin. A learned potential proposes how the ions follow a strain or a field, and directions in which it slides are pinned. That can leave one cell's modulus a fifth too high. The moduli are Voigt's averages, an upper bound. Neighbours are counted within 0.4 Å of the sum of their covalent radii but not across four-membered rings, and their means are over the atoms. The mean bond length averages each kind of bond's median. The formation energy is from the elements' crystals and molecules, with no correction. The electrons' responses are plain r²SCAN's. The spectrum is of independent electrons on a finer mesh, with the empty bands raised by HSE06's shift. Tauc's line is fitted where α is 100,000 to 400,000 per cm. The index is at 1550 nm, from that spectrum alone. The index leaves out the defects' absorption, below the Tauc gap or under 0.25 eV in r²SCAN. A nearly gapless cell's index can be a fifth from the others'.", "check_against_measurements": {"summary": "Against measurements on chalcogenide films and glasses, this method's mean error, and its root-mean-square error in a change, were: density 3% low and 4% (32 cases, and 1 with no value); Young's modulus 14% low and 20% (32 cases); index 7% high and 11% (18 cases); dielectric constant κ 4% high and 24% (8 cases, and 2 with no value); Tauc gap 22% low and 29% (27 cases). Over amorphous materials of all sorts, they were 1% high and 2% for 50 bond lengths, and 1% high and 13% for 53 coordination numbers. Between like materials the Tauc gap did no better than predicting no change. There were too few cases to judge dielectric constant κ. No formation energy or thermal conductivity was compared.", "properties": {"density": {"bar": "met", "least_change_taken_as_resolved": "10%"}, "Young's modulus": {"bar": "missed, with an error in a change of 20%, against a bar of 13% and 44% for predicting no change", "least_change_taken_as_resolved": "22%"}, "refractive index": {"bar": "missed, with an error in a change of 11%, against a bar of 3.5% and 22% for predicting no change", "least_change_taken_as_resolved": "13%"}, "mean bond length": {"bar": "missed, with an error in a change of 2.7% among films, against a bar of 2% and 22% for predicting no change", "least_change_taken_as_resolved": "4%"}, "mean coordination number": {"bar": "missed, with an error in a change of 13% (15% among films), against a bar of 10% and 69% for predicting no change", "least_change_taken_as_resolved": "17%"}}, "failed": {"Tauc gap, between like materials": "an error in a change of 29%, against a bar of 9% and 24% for predicting no change"}}, "atoms_in_the_cell": {"Ge": 21, "S": 79}, "density_g_per_cm3": 2.538, "youngs_modulus_gpa": 11.173, "mean_coordination": 2.42, "mean_bond_length_angstrom": 2.186, "formation_energy_ev_per_atom": -0.154, "static_dielectric_constant": 5.576, "refractive_index": 2.096, "bulk_modulus_gpa": 11.007, "shear_modulus_gpa": 4.198, "electronic_dielectric_constant": 4.514, "hse06_gap_between_levels_at_gamma_ev": 2.742, "failures": [], "structure_from_the_learned_potential": {"cubic_cell_side_angstrom": 14.005, "positions_angstrom": {"Ge": [[6.238, 1.942, 1.744], [9.54, 12.876, 12.808], [6.894, 10.777, 13.701], [3.748, 13.369, 5.92], [6.488, 12.95, 6.591], [5.335, 4.874, 9.164], [11.543, 0.125, 1.461], [1.701, 1.648, 4.345], [3.138, 6.697, 1.124], [11.886, 2.138, 8.8], [0.369, 2.994, 6.591], [2.765, 5.817, 10.256], [5.285, 8.557, 0.538], [1.543, 11.44, 7.839], [7.35, 6.417, 6.763], [9.309, 2.416, 2.89], [9.153, 0.557, 7.197], [11.967, 7.649, 13.739], [8.943, 8.056, 5.124], [6.19, 0.075, 12.763], [1.976, 8.118, 7.504]], "S": [[2.881, 8.178, 4.218], [10.234, 10.117, 11.083], [8.225, 4.322, 2.382], [10.961, 2.269, 1.401], [7.363, 9.014, 8.967], [2.627, 13.627, 4.043], [7.257, 3.65, 0.687], [3.287, 7.094, 5.92], [10.011, 9.107, 6.845], [12.037, 12.343, 4.189], [9.698, 5.735, 12.622], [5.035, 11.525, 5.729], [8.692, 2.507, 6.179], [5.002, 0.501, 0.616], [8.922, 11.36, 0.314], [2.016, 12.323, 12.356], [1.723, 7.088, 2.928], [13.727, 2.333, 13.258], [13.112, 6.287, 1.116], [6.762, 8.706, 12.886], [8.32, 0.746, 12.858], [1.93, 2.64, 2.333], [1.609, 5.677, 12.224], [10.298, 2.556, 4.881], [5.887, 4.774, 6.996], [11.753, 7.986, 3.647], [9.561, 12.062, 10.73], [5.09, 1.212, 11.166], [0.932, 13.839, 11.528], [12.323, 9.818, 0.078], [5.283, 6.73, 1.786], [13.556, 12.062, 2.841], [11.308, 0.302, 7.644], [3.528, 3.881, 2.755], [8.567, 12.936, 5.798], [10.893, 4.031, 7.987], [3.228, 8.455, 13.738], [13.7, 13.98, 2.109], [13.597, 1.587, 5.039], [13.511, 10.232, 10.316], [5.051, 2.746, 3.484], [4.738, 6.839, 10.085], [11.625, 9.735, 9.655], [1.462, 1.657, 12.405], [6.788, 12.739, 8.793], [8.084, 7.154, 8.803], [5.743, 10.47, 1.583], [3.364, 3.852, 9.354], [9.855, 8.695, 3.178], [6.911, 3.839, 10.419], [0.095, 2.331, 8.7], [0.434, 9.678, 13.974], [12.523, 3.245, 11.876], [5.884, 11.979, 12.136], [8.64, 10.275, 7.706], [12.522, 6.857, 11.695], [11.354, 1.793, 10.951], [1.211, 11.532, 0.137], [9.758, 7.335, 13.919], [1.135, 6.763, 9.07], [0.809, 10.706, 5.847], [6.74, 8.171, 5.5], [9.16, 5.865, 5.559], [7.754, 0.545, 8.978], [13.898, 11.955, 9.274], [0.086, 8.913, 6.567], [2.494, 13.436, 7.763], [12.468, 5.314, 8.053], [2.955, 9.859, 8.522], [10.483, 12.694, 2.88], [5.38, 0.844, 6.242], [10.595, 6.585, 10.992], [11.942, 6.134, 2.808], [2.528, 2.892, 6.015], [2.704, 4.892, 13.765], [13.479, 5.056, 6.287], [11.63, 13.344, 13.385], [7.828, 0.77, 2.766], [5.661, 3.073, 11.839]]}}, "structure_relaxed_by_dft": {"cubic_cell_side_angstrom": 13.846, "positions_angstrom": {"Ge": [[6.175, 1.964, 1.687], [9.461, 12.714, 12.625], [6.823, 10.625, 13.524], [3.68, 13.221, 5.832], [6.412, 12.767, 6.499], [5.287, 4.826, 9.02], [11.474, 0.172, 1.423], [1.634, 1.63, 4.294], [3.102, 6.536, 1.14], [11.718, 2.165, 8.737], [0.359, 3.005, 6.561], [2.711, 5.76, 10.154], [5.221, 8.406, 0.52], [1.467, 11.316, 7.746], [7.292, 6.334, 6.613], [9.235, 2.432, 2.84], [9.054, 0.544, 7.094], [11.782, 7.484, 13.638], [8.901, 8.0, 5.005], [6.12, 0.083, 12.567], [1.945, 8.006, 7.42]], "S": [[2.941, 8.073, 4.207], [10.067, 9.927, 10.927], [8.142, 4.338, 2.333], [10.888, 2.318, 1.341], [7.248, 8.885, 8.826], [2.597, 13.482, 3.93], [7.215, 3.647, 0.618], [3.321, 6.976, 5.909], [9.972, 8.971, 6.79], [11.953, 12.206, 4.146], [9.5, 5.62, 12.434], [4.933, 11.355, 5.636], [8.553, 2.492, 6.084], [4.925, 0.514, 0.578], [8.846, 11.217, 0.308], [2.027, 12.142, 12.274], [1.715, 7.033, 2.942], [13.606, 2.285, 13.145], [13.017, 6.174, 1.157], [6.663, 8.566, 12.675], [8.249, 0.76, 12.675], [1.861, 2.648, 2.293], [1.56, 5.576, 12.117], [10.198, 2.578, 4.848], [5.818, 4.69, 6.845], [11.717, 7.996, 3.667], [9.453, 11.884, 10.551], [4.992, 1.227, 10.992], [0.996, 13.674, 11.383], [12.109, 9.671, 0.13], [5.249, 6.606, 1.81], [13.423, 11.915, 2.785], [11.207, 0.305, 7.57], [3.435, 3.887, 2.768], [8.499, 12.753, 5.698], [10.69, 4.011, 7.907], [3.164, 8.26, 13.549], [13.633, 13.838, 2.046], [13.397, 1.553, 5.054], [13.341, 10.172, 10.338], [4.997, 2.77, 3.437], [4.676, 6.801, 9.913], [11.525, 9.508, 9.599], [1.491, 1.648, 12.243], [6.687, 12.574, 8.713], [7.991, 7.046, 8.688], [5.671, 10.326, 1.567], [3.312, 3.796, 9.234], [9.848, 8.726, 3.102], [6.866, 3.831, 10.312], [0.092, 2.385, 8.684], [0.385, 9.509, 0.029], [12.376, 3.225, 11.813], [5.807, 11.825, 11.955], [8.594, 10.145, 7.613], [12.372, 6.688, 11.61], [11.177, 1.807, 10.882], [1.194, 11.343, 0.187], [9.579, 7.16, 13.818], [1.051, 6.712, 9.019], [0.755, 10.603, 5.739], [6.69, 8.129, 5.388], [9.099, 5.785, 5.385], [7.625, 0.554, 8.859], [13.664, 11.827, 9.185], [0.078, 8.773, 6.416], [2.404, 13.327, 7.659], [12.278, 5.294, 8.011], [2.899, 9.754, 8.446], [10.381, 12.659, 2.87], [5.326, 0.843, 6.182], [10.443, 6.499, 10.866], [11.88, 6.118, 2.883], [2.512, 2.876, 5.942], [2.652, 4.744, 13.625], [13.268, 5.047, 6.236], [11.554, 13.165, 13.208], [7.755, 0.78, 2.733], [5.578, 3.075, 11.7]]}}, "run_times": ["melt and quench on a learned NEP in LAMMPS, and an anneal on PET-MAD-S 1.6, 6 runs (100 atoms): 1,115 to 1,192 s each on 4 vCPUs (AMD EPYC).", "r²SCAN+rVV10 relaxation in VASP, 6 runs (100 atoms): 334 to 963 s each on 16 vCPUs (AMD EPYC, Intel Xeon).", "r²SCAN response to a field in VASP, 4 runs (100 atoms): 1,026 to 2,479 s each on 16 vCPUs (AMD EPYC, Intel Xeon).", "r²SCAN+rVV10 force constants in VASP, 4 runs (100 atoms): 378 to 603 s each on 16 vCPUs (AMD EPYC, Intel Xeon).", "r²SCAN+rVV10 elastic constants in VASP, with no result: 772 s on 16 vCPUs (Intel Xeon).", "HSE06 levels in VASP, 4 runs (100 atoms): 124 to 164 s each on 16 vCPUs (AMD EPYC, Intel Xeon).", "r²SCAN optical spectrum in VASP, 4 runs (100 atoms): 409 to 645 s each on 16 vCPUs (AMD EPYC, Intel Xeon).", "r²SCAN+rVV10 elastic constants in VASP, 5 runs (100 atoms): 797 to 1,069 s each on 16 vCPUs (AMD EPYC, Intel Xeon)."]}